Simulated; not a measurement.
{"property": "how strain changes a hop's barrier", "host": "germanium", "formula": "Ge", "defect": "an interstitial Cl", "symbol": "Cl_i", "method": "Plane-wave PAW DFT, in a supercell of 256 sites with one k-point away from Γ, Gaussian smearing of 0.01 eV and no symmetry, at 0 K and without vibrations, dispersion or spin–orbit coupling. The starts are the lowest form and the highest saddle of the lowest path for long-range travel that a search with elastic bands had found in r²SCAN, without strain and with an older build. r²SCAN relaxed the atoms to 0.005 eV/Å without strain, and to 0.01 at each strain of the series. The saddle, to twice those forces, came from a minimum-mode search that tested its curvature and order once but not its ends, and was mostly followed by relaxations across that mode and our own Newton steps along it. HSE06, PBEsol and DD-r²SCAN each moved the atoms again, without strain. Each method has its own lattice and elastic constants, and its cutoff's middle is 450 eV in r²SCAN, 390 eV in HSE06, 390 eV in PBEsol and 450 eV in DD-r²SCAN. DD-r²SCAN is a dielectric-dependent global hybrid on r²SCAN, whose 5.8% of exact exchange is the inverse of r²SCAN's optical permittivity. Each relaxed cell was searched for lower electronic states. A strained one starts from the unstrained structure and magnetic order, so another form may come lower under strain. Dipoles come from the stress less the perfect supercell's, averaged over the defect's own symmetry. Charged formation energies have Kumagai and Oba's correction, with r²SCAN's static permittivity and its slope in the strain. Their dipoles take the band edge's own slope, in place of the program's estimated offset. A barrier is a plain difference of energies.", "known_error": "This kind missed its check against measurements. The main methods missed five measured migration volumes, all small, by 93% of their mean size on average. Only one was in a host with a gap, germanium, where r²SCAN has the right sign but over twice the size. No saddle's anisotropy was checked. A migration volume can depend on the supercell's size, mostly in oxides and Ge. In r²SCAN a larger supercell changed 13 of 77 migration volumes by over 10% and 0.5 Å³, with a median of 19% among those. Ten of them were among the 32 in oxides, and two among the five in Ge.", "definitions": "Strain and stress are positive in tension. The conventional cell's a lies along x and its b in the plane of x and y, and tensors are listed as xx, yy, zz, yz, xz and xy. The elastic dipole is minus the formation energy's slope in the strain, with the atoms' chemical potentials fixed. The relaxation volume is that energy's slope in the pressure, where 1 Å³ is 6.24 meV/GPa. It's the crystal's change of volume at a fixed number of sites. An atom's listed neighbours are only its nearest, and may leave out bonds that are over about a tenth longer. A charged defect's values depend on where its electrons go, and have the Fermi level tied to the valence band's top unless they name the conduction band. Where a strain splits either edge, dipoles and slopes take its mean. Germanium's gap and conduction edge are taken at L, as in the real crystal, though a method can put Γ lower. The barrier is the saddle's energy over the lowest form's, which needn't lie beside it, and leaves out the defect's formation. The migration dipole is the saddle's less the mean over the lowest form's orientations, and a positive migration volume means that pressure raises the barrier. Under biaxial strain the crystal is a film on the named plane with a free face, and under uniaxial stress a bar along the named direction with free sides, both by linear elasticity. Slopes are for the printed orientation under each equivalent plane or direction. The series takes at each sign the one that lowers the energy most, as if the defect could turn, and does so for the form and the saddle separately, so it gives the easiest copy of this hop, which needn't be enough for long-range travel. The barrier's slopes hold only while a strain splits the lowest form's orientations by less than kT.", "notes": ["In this host relaxation volumes, and the slopes that follow from them, depend on the supercell's size. In r²SCAN a larger supercell changed 9 of 13 tested states' relaxation volumes in this host by 12 to 36%.", "Another path's top lay within 0.15 eV of this saddle, and could come lower under strain.", "This charge needn't be the stable one at a given Fermi level.", "PBEsol has no value for the saddle, since its spin was shared out differently.", "In r²SCAN the search for lower electronic states lowered the saddle by 0.04 eV, and the values are for that lower state."], "host_crystal": {"space_group": "Fd-3m", "a_b_c_Å": {"r²SCAN": [5.676, 5.676, 5.676], "HSE06": [5.686, 5.686, 5.686], "PBEsol": [5.676, 5.676, 5.676], "DD-r²SCAN": [5.667, 5.667, 5.667]}, "volume_per_atom_Å3": {"r²SCAN": 22.86, "HSE06": 22.98, "PBEsol": 22.85, "DD-r²SCAN": 22.75}, "bulk_modulus_GPa": {"r²SCAN": 72, "HSE06": 72, "PBEsol": 68, "DD-r²SCAN": 74}, "elastic_constants_in_r²SCAN_GPa": {"C11": 127, "C12": 44, "C44": 67}, "band_gap_eV": {"r²SCAN": 0.43, "HSE06": 0.74, "PBEsol": 0.09, "DD-r²SCAN": 0.67}, "gap_under_pressure_meV_per_GPa": {"r²SCAN": 46.5, "HSE06": 50.6, "PBEsol": 44.1, "DD-r²SCAN": 48.3}}, "lowest_form": {"charge": 1, "net_spin_μB": 0, "structure_in_r²SCAN": {"point_group_within_0.04_Å": "2", "in_words": "One Cl lies between the sites, with 2 Ge at 2.26 Å. One Ge has 1 Cl at 2.26 Å and 3 Ge at 2.42 to 2.48 Å, and lies 0.86 Å from a site of Ge, which in the perfect crystal has 4 neighbours at a mean 2.46 Å. The host's other largest moves are Ge by 0.86 Å, Ge by 0.35 Å and Ge by 0.35 Å.", "nearest_atoms_Å": ["Ge -0.91 -0.61 -0.29", "Cl 0.91 0.61 0.29", "Ge 1.49 1.83 2.10", "Ge -1.93 -1.62 1.65", "Ge -1.99 1.29 -1.37", "Ge 0.95 -1.76 -1.47", "Ge 2.67 2.99 0.25"]}, "Bader_charges_and_volumes_in_r²SCAN": "Cl -0.64 e and 23.3 Å³; Ge +0.25 e and 20.8 Å³", "elastic_dipole_eV": {"r²SCAN": [12.7, 12.8, 12.7, 6.6, 5.7, 6.6], "HSE06": [12.3, 12.5, 12.3, 6.5, 5.6, 6.5], "PBEsol": [11.4, 11.4, 11.4, 5.7, 4.8, 5.7], "DD-r²SCAN": [12.8, 13.0, 12.8, 6.8, 5.8, 6.8]}, "relaxation_volume_Å3": {"r²SCAN": 28.4, "HSE06": 27.4, "PBEsol": 26.7, "DD-r²SCAN": 28.0}, "relaxation_volume_with_the_Fermi_level_at_the_conduction_band_Å3": {"r²SCAN": 35.9, "HSE06": 35.5, "PBEsol": 33.8, "DD-r²SCAN": 35.7}}, "saddle": {"charge": 1, "net_spin_μB": 0, "structure_in_r²SCAN": {"point_group_within_0.04_Å": "m", "in_words": "One Cl lies between the sites, with 2 Ge at 2.27 to 2.33 Å and 1 Ge at 2.68 Å. One Ge has 1 Cl at 2.27 Å and 2 Ge at 2.39 Å, and lies 0.93 Å from a site of Ge, which in the perfect crystal has 4 neighbours at a mean 2.46 Å. The host's other largest moves are Ge by 0.79 Å and Ge by 0.34 Å. The largest moments, in μB, are 0.37 on Ge and -0.33 on Ge.", "nearest_atoms_Å": ["Ge -0.02 -1.13 -0.02", "Cl 0.02 1.13 0.02", "Ge -1.59 1.63 -1.59", "Ge 1.87 -1.90 -1.27", "Ge -1.27 -1.90 1.87", "Ge 1.92 1.18 1.92"]}, "Bader_charges_and_volumes_in_r²SCAN": "Cl -0.64 e and 22.2 Å³; Ge +0.25 e and 22.6 Å³", "elastic_dipole_eV": {"r²SCAN": [13.0, 16.9, 13.0, -3.9, 2.7, -3.9], "HSE06": [12.6, 16.4, 12.6, -4.0, 2.5, -4.0], "DD-r²SCAN": [13.2, 17.2, 13.2, -3.8, 2.8, -3.8]}, "relaxation_volume_Å3": {"r²SCAN": 31.9, "HSE06": 30.7, "DD-r²SCAN": 31.5}, "relaxation_volume_with_the_Fermi_level_at_the_conduction_band_Å3": {"r²SCAN": 39.4, "HSE06": 38.8, "DD-r²SCAN": 39.3}}, "hop": {"largest_moves_between_its_ends": "Cl by (-1.4, 0.0, -1.4) Å and Ge by (1.0, 0.0, 1.0) Å", "barrier_eV": {"r²SCAN": 1.68, "HSE06": 1.79, "DD-r²SCAN": 1.72}, "migration_dipole_eV": {"r²SCAN": [0.3, 4.2, 0.3, -3.9, 2.7, -3.9], "HSE06": [0.2, 4.1, 0.2, -4.0, 2.5, -4.0], "DD-r²SCAN": [0.3, 4.3, 0.3, -3.8, 2.8, -3.8]}, "migration_volume_Å3": {"r²SCAN": 3.5, "HSE06": 3.3, "DD-r²SCAN": 3.5}, "slopes_of_the_barrier": {"meV_per_%_of_biaxial_strain": {"(0 0 1), (1 0 0)": {"r²SCAN": -42, "HSE06": -41, "DD-r²SCAN": -44}, "(0 1 0)": {"r²SCAN": 24, "HSE06": 24, "DD-r²SCAN": 25}}, "meV_per_%_of_strain_under_uniaxial_stress": {"[1 1 0], [0 1 1]": {"r²SCAN": 19, "HSE06": 21, "DD-r²SCAN": 17}, "[1 -1 0], [0 1 -1]": {"r²SCAN": -61, "HSE06": -61, "DD-r²SCAN": -61}, "[1 0 -1]": {"r²SCAN": 39, "HSE06": 37, "DD-r²SCAN": 41}, "[1 0 1]": {"r²SCAN": -15, "HSE06": -13, "DD-r²SCAN": -17}}}, "classical_rates_with_an_assumed_prefactor_of_1e13_per_s": {"at_400_°C": {"log10_of_hops_per_s": {"r²SCAN": 0.4, "HSE06": -0.4, "DD-r²SCAN": 0.1}, "factor_at_1_GPa_of_pressure": {"r²SCAN": 0.69, "HSE06": 0.7, "DD-r²SCAN": 0.68}, "range_of_the_methods_in_decades": 0.8}}}, "agreement_of_the_methods": "Each of the defect's volumes and slopes has 3 to 4 methods. Of the 11 that aren't close to zero, they agree on every sign, and their range is a median 6% of the largest size. With r²SCAN in a supercell of 440 sites with its own shape and k-point, the migration volume is 2.9 Å³ against 3.5, which differs by 2% of the host's volume per atom. Its dipole's components change by up to 0.3 eV and its principal values by 0.5, of at most 9.1. The barrier there is 1.73 eV against 1.68, a change of 3%.", "series_in_r²SCAN": {"hydrostatic_pressure": {"volume_change_%": [-1.5, 0.0, 1.5], "pressure_GPa": [1.12, 0.0, -1.04], "lowest_form": {"mean_distance_from_Cl_to_its_2_nearest_Ge_Å": [2.257, 2.262, 2.267]}, "saddle": {"mean_distance_from_Cl_to_its_2_nearest_Ge_Å": [2.294, 2.3, 2.306]}, "barrier_eV": [1.7, 1.678, 1.653]}, "biaxial_strain_on_(0 0 1)_unless_another_is_named": {"strain_%": [-2.0, -1.0, 0.0, 1.0, 2.0], "stress_GPa": [-3.03, -1.46, 0.0, 1.35, 2.52], "volume_change_per_unit_strain": 1.3, "lowest_form": {"plane": ["(0 1 0)", "(0 1 0)", null, "(0 0 1)", "(0 0 1)"], "mean_distance_from_Cl_to_its_2_nearest_Ge_Å": [2.253, 2.257, 2.262, 2.266, 2.271]}, "saddle": {"plane": ["(0 1 0)", "(0 1 0)", null, "(0 0 1)", "(0 0 1)"], "mean_distance_from_Cl_to_its_2_nearest_Ge_Å": [2.29, 2.295, 2.3, 2.304, 2.307]}, "barrier_eV": [1.614, 1.651, 1.678, 1.631, 1.577]}, "uniaxial_stress_along_[1 1 0]_unless_another_is_named": {"strain_%": [-1.0, 0.0, 1.0], "stress_GPa": [-1.42, 0.0, 1.34], "volume_change_per_unit_strain": 0.64, "lowest_form": {"direction": ["[1 -1 0]", null, "[1 1 0]"], "mean_distance_from_Cl_to_its_2_nearest_Ge_Å": [2.262, 2.262, 2.266]}, "saddle": {"direction": ["[1 0 -1]", null, "[1 -1 0]"], "mean_distance_from_Cl_to_its_2_nearest_Ge_Å": [2.3, 2.3, 2.305]}, "barrier_eV": [1.706, 1.678, 1.682]}}, "run_times": ["r²SCAN relaxation and search for lower states of the perfect supercell, in the DFT code, 2 runs (256 to 440 atoms): 252 to 864 s each on 32 vCPUs (AMD EPYC).", "r²SCAN relaxation and search for lower states, in the DFT code, 2 runs (257 to 441 atoms): 333 to 867 s each on 32 vCPUs (AMD EPYC).", "r²SCAN relaxations and searches for lower states under strain of the perfect supercell, in the DFT code, 6 runs (256 atoms): 372 to 763 s each on 32 vCPUs (AMD EPYC).", "r²SCAN relaxations and searches for lower states under strain, in the DFT code (257 atoms): 1,993 s on 32 vCPUs (AMD EPYC).", "r²SCAN saddle search and search for lower states, in the DFT code, 2 runs (257 to 441 atoms): 2,906 to 4,695 s each on 32 vCPUs (AMD EPYC).", "r²SCAN saddle searches and searches for lower states under strain, in the DFT code (257 atoms): 5,473 s on 32 vCPUs (AMD EPYC).", "HSE06 relaxation and search for lower states of the perfect supercell, in the DFT code (256 atoms): 84 s on one H200.", "HSE06 relaxation and search for lower states, in the DFT code (257 atoms): 92 s on one H200.", "HSE06 saddle search and search for lower states, in the DFT code (257 atoms): 142 s on one H200.", "PBEsol relaxation and search for lower states of the perfect supercell, in the DFT code (256 atoms): 150 s on 32 vCPUs (AMD EPYC).", "PBEsol relaxation and search for lower states, in the DFT code (257 atoms): 260 s on 32 vCPUs (AMD EPYC).", "PBEsol saddle search and search for lower states, in the DFT code (257 atoms): 4,172 s on 32 vCPUs (AMD EPYC).", "DD-r²SCAN relaxation and search for lower states of the perfect supercell, in the DFT code (256 atoms): 108 s on one H200.", "DD-r²SCAN relaxation and search for lower states, in the DFT code (257 atoms): 102 s on one H200.", "DD-r²SCAN saddle search and search for lower states, in the DFT code (257 atoms): 131 s on one H200.", "r²SCAN relaxation and search for lower states, in the DFT code, in which at least one calculation stopped for want of memory (441 atoms): 1,513 s on 32 vCPUs (Intel Xeon).", "r²SCAN saddle search and search for lower states, in the DFT code, in which at least one calculation stopped for want of memory (441 atoms): 1,034 s on 32 vCPUs (AMD EPYC)."]}